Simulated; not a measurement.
{"formula": "Y3MnAlS7", "space_group": "P6_3", "property": "piezoelectric response", "method": {"name": "r²SCAN, from the Berry phases and stresses of strained cells, the Born charges and the vibrations at Γ, at 0 K, with those charges from Berry phases, and with the electronic permittivity in HSE06, in its magnetic order", "program": "dft", "known_error": "In our tests of r²SCAN on three crystals like wurtzite, d₃₃ was 2 to 20% from the measured one, and a soft crystal's coefficients, or those whose electrons' and atoms' parts largely cancel, can be much further off; none of those tests was on a magnet."}, "notes": ["The coefficients are the independent ones of one domain, in Voigt's notation, with x along a and y in the plane of a and b. e is for a held strain, and d for a free crystal.", "The remaining notes are on the crystal's structure and ground state.", "r²SCAN can choose the wrong magnetic order, or give one to a crystal that really has none."], "caution": "Some of these results are doubtful; see the notes after them.", "values": {"largest_longitudinal_e_C_per_m2": 1.14, "largest_longitudinal_d_pC_per_N": 13.5, "largest_shear_d_pC_per_N": 12.6, "size_of_hydrostatic_d_pC_per_N": 7.7, "largest_longitudinal_g_mV_m_per_N": 83.8, "largest_thickness_coupling_k2_percent": 8.0, "largest_shear_thickness_coupling_k2_percent": 3.3, "largest_clamped_film_e31f_C_per_m2": 0.43, "largest_harvesting_figure_GPa": 1.3, "e_C_per_m2": {"e14": 0.04, "e15": 0.0, "e31": -0.16, "e33": -1.14}, "d_pC_per_N": {"d14": 1.0, "d15": -0.1, "d31": 2.9, "d33": -13.5}, "elastic_constants_GPa": {"C11": 112, "C12": 34.0, "C13": 43.0, "C33": 103, "C44": 41.9}}, "structure": {"cell": {"a": 9.683, "c": 6.148}, "sites": [["Y", "6c", 0.1514, 0.3799, 0], ["Mn", "2a", 0, 0, 0.3217], ["Al", "2b", "1/3", "2/3", 0.4241], ["S", "2b", "1/3", "2/3", 0.7875], ["S", "6c", 0.0934, 0.5733, 0.2679], ["S", "6c", 0.1043, 0.2425, 0.5876]], "relaxed_in": "r²SCAN", "starting_structure": "a calculated one from the Materials Project"}, "ground_state": {"method": "r²SCAN", "program": "dft", "energy_above_hull_meV_per_atom": 12, "magnetic_order": "antiferromagnetic"}, "notes_on_the_results": {"notes": ["Perturbation theory here doesn't take r²SCAN with spin, so the electronic permittivity, on which k² and g rest in part, is HSE06's. The field's k-mesh was a little too coarse. So HSE06's response is corrected by half of the change that PBEsol+U shows from that mesh to a converged one, since HSE06's electronic permittivity changed by about that share in our tests. Uncorrected, the mean electronic permittivity is 6.14. In our tests HSE06's electronic permittivity was 5% below the measured one in MnO, and 7 to 25% below PBEsol+U's in four oxides.", "The longitudinal e is largest in size along c, at −1.14 C/m². Of that, −0.08 comes from the electrons with the atoms held, and −1.06 from the atoms' shifts.", "A plate's most nearly longitudinal thickness vibration has a coupling k² of up to 8.0%, with the plate's normal along c. Along it, the static permittivity with the cell held is 16.5, and the stiffness against stretching is 103 GPa. A shear thickness vibration's k² is up to 3.3%, with the normal along any direction 34° from c. Its motion is along (x, y, z) = (0.80, −0.01, −0.59) if the normal lies between x and z, with an e of 0.41 C/m² in size and a stiffness at zero field of 33.3 GPa. The static permittivity along that normal is 16.3.", "In a film that its substrate holds in the plane, the transverse coefficient e₃₁,f, which is the charge on its faces for a stretch in the plane, is up to 0.43 C/m² in size, with the film's normal along any direction 57° from c. With that normal, e₃₁,f is −0.43 C/m² for a stretch along (x, y, z) = (−0.55, −0.06, 0.84) if the normal lies between x and z, against +0.02 for one across that. Of the −0.43, −0.05 comes from the electrons with the atoms held, and −0.38 from the atoms' shifts. The harvesting figure e₃₁,f²/ε is up to 1.3 GPa, with the normal along any direction 57° from c, where the film's relative permittivity is 16.2.", "In size, the largest longitudinal d is 13.5 pC/N, along c. The largest voltage coefficient g of a plate with electrodes on its faces, which is d over the free crystal's permittivity, both along its normal, is 83.8 mV m/N, along c. The largest shear coefficient of any cut is 12.6 pC/N in size, with the field along any direction 35° from c, and the shear in a plane that contains the field. The hydrostatic coefficient, which is the polarisation that an equal pressure on all sides gives, is 7.7 pC/N in size. For a field along the polar axis, in whichever sense gives the larger result, the least of the three principal strain coefficients is −2.9 pC/N.", "For comparison, the crystal was relaxed again and calculated wholly in PBEsol, with a U of 3.9 eV on Mn. Its volume there is 3.5% smaller. That gives a largest longitudinal e of 1.22 C/m² and d of 18.5 pC/N. That relaxation, and any run in PBEsol with phonons or Berry phases, count in this record's times, but not in its values.", "The remaining notes are on the crystal's structure and ground state.", "Without a U, the gap in r²SCAN of a compound with moments on an open d shell can be several times too narrow."]}, "run_times": {"this_property": ["r²SCAN finite-difference Γ-point phonons with their ground state (24 atoms, 45 k-points, spin-polarised): 23 min on 16 vCPUs (AMD EPYC).", "r²SCAN single point with Berry-phase polarisation, 30 runs (24 atoms, spin-polarised): from 1.7 min to 4.2 min (both of those: 96 k-points) on 16 vCPUs, summing to 74 min.", "HSE06 single point (24 atoms, 12 k-points, spin-polarised): 55 s on 16 vCPUs (AMD EPYC).", "HSE06 DFPT permittivity and Born charges with their ground state (24 atoms, 12 k-points, spin-polarised): 18 min on 32 vCPUs (AMD EPYC).", "PBEsol+U single point (24 atoms, 36 k-points, spin-polarised): 29 s on 4 vCPUs (AMD EPYC).", "PBEsol+U single point, 2 runs (24 atoms, 96 k-points, spin-polarised): 15 to 19 s each on 16 vCPUs (AMD EPYC).", "PBEsol+U single point with band energies, 6 runs (24 atoms, 96 k-points, spin-polarised): from 42 s (bands at 61 k-points) to 65 s (bands at 77 k-points) on 16 vCPUs (AMD EPYC), summing to 5.3 min.", "PBEsol+U DFPT permittivity and Born charges with their ground state (24 atoms, 12 k-points, spin-polarised): 75 s on 16 vCPUs (AMD EPYC).", "PBEsol+U DFPT permittivity and Born charges with their ground state (24 atoms, 45 k-points, 288-point k-mesh for the field's response in a reduced basis, spin-polarised): 8.1 min on 32 vCPUs (AMD EPYC).", "PBEsol+U relaxation (24 atoms, 36 k-points, spin-polarised, 6 steps): 20 s on 16 vCPUs (AMD EPYC).", "PBEsol+U DFPT Γ-point phonons, permittivity and Born charges with their ground state (24 atoms, 45 k-points, 288-point k-mesh for the field's response in a reduced basis, spin-polarised): 22 min on 32 vCPUs (AMD EPYC).", "PBEsol+U single point with Berry-phase polarisation, 3 runs (24 atoms, 36 k-points, spin-polarised): 2.3 to 3.0 min each on 4 vCPUs (AMD EPYC), summing to 7.8 min.", "PBEsol+U single point with Berry-phase polarisation, 2 runs (24 atoms, 36 k-points, spin-polarised): 76 to 96 s each on 16 vCPUs (AMD EPYC).", "Together these used 55 vCPU-hours."]}}